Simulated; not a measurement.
{"material": "amorphous SiO₂/largely crystalline HfO₂ with an oxide layer of 75% Sn and 25% Tm", "family": "dipole layers between amorphous silica and largely crystalline hafnia", "design": {"dopant": "Sn", "codopant": "Tm", "share": 25}, "added_cations_1e14_per_cm2": {"Sn": 5.44, "Tm": 1.81}, "method": "Learned potentials made this structure. NEP89 quenched the two films, and PET-MAD relaxed them, and then, with every mass set to 25 u, melted the middle of the stack at 5000 K, held it at 3200 K for 4.5 ps, cooled it to 1400 K in 9 ps and then to 100 K, and relaxed it. r²SCAN in our DFT code at 500 eV (PAW, Γ point, dipole correction) then relaxed it for up to 12 steps, towards 0.12 eV/Å. Atoms tagged 0 stayed where the potentials put them, and those tagged 2 moved as one body. The undoped stacks' and crystalline oxides' values were calculated beforehand in our DFT code, with the same PAW files. A threshold shift is the vacuum step of a blank, which is the same stack with a layer of HfO₂, less this stack's. The learned potential is poor for open 4f shells, so it melted Lu in place of Tm, and only the DFT relaxation tells the two apart. There Tm is trivalent, with its 4f electrons held in the core, so their levels are left out of the gap.", "check_against_measurements": "This method missed its check: for six elements, differences between mean shifts were 0.32 V off, where 0.25 was allowed and predicting no change gives 0.44. That supports a large change's direction, and not its size. The other quantities are unchecked. No measured shift was compared for Sn. No measured shift was compared for Tm.", "limits": "There is no silicon channel, gate metal or fixed charge, and the layer was put at the interface by hand. The potentials have no explicit long-range electrostatics. PET-MAD's energies favour large dipoles more than r²SCAN's do, so it probably exaggerates differences between layers. The slab's free faces can set its gap. The melt's height is fixed by an assumed volume for each oxide, which the added thickness mostly repeats.", "note": "This is one small glass. Its step scatters from glass to glass by 0.6 to 1.2 V, depending on the layer, so only the mean of many is a prediction. A state's shares are as our DFT code divides it among the atoms, and another division would give other shares.", "caution": "Some of these results are doubtful; see the notes after them.", "zero_of_the_shifts": "The blank only adds HfO₂ to HfO₂, which should shift nothing, yet its vacuum step lies 0.26 ± 0.05 V from that of the stack with no layer, for an unknown cause. So the zero of these shifts is unsure by about that much, and those from the blank were mostly more negative than the measured ones. This layer's mean shift is negative from the blank and positive from the stack with no layer, so the calculation doesn't show which way it moves a threshold.", "threshold_shift_of_all_cells_V": {"mean": -0.07, "standard_error": 0.075, "cells": 117, "mean_from_the_stack_with_no_layer": 0.19}, "r2SCAN": {"vacuum_step_hafnia_less_silica_eV": -1.525, "slab_gap_eV": 2.8, "highest_filled_state_shares": {"O": 0.96, "Si": 0.01, "Hf": 0.01, "Sn": 0.01, "Tm": 0.01}, "lowest_empty_state_shares": {"O": 0.6, "Si": 0.03, "Hf": 0.01, "Sn": 0.35, "Tm": 0.02}, "threshold_shift_V": 0.434, "largest_force_left_eV_per_angstrom": 1.075, "dopants": {"Sn": {"effective_coordination_number": 4.71, "oxygen_bond_angstrom": 2.009, "share_of_its_oxygens_on_Si": 0.18, "share_of_its_oxygens_on_Hf": 0.59}, "Tm": {"effective_coordination_number": 4.75, "oxygen_bond_angstrom": 2.192, "share_of_its_oxygens_on_Si": 0.56, "share_of_its_oxygens_on_Hf": 0.22}}, "Si_O_Si_bridges": 43, "oxygens_on_one_Si": 10, "O_O_bonds": 0}, "structure_from_the_learned_potentials": {"cell_angstrom": [10.5, 10.5, 30.0], "elements": "O O O Si O O Si Si O O O O O O Si O O Si Si O O O Si O O Si Si Si Si O O O Si Si O O O O O O O O O Si O Si O O O O O O Si Si Si O Si O Si O Si O O Si O Si Si O O O O O O O Hf Hf O O O Hf O O O Hf O Hf Hf O O O O Hf O Hf O O Hf O Hf O Hf O O Hf O Hf O O O O O O Hf O O O O Hf Hf Hf O O O O O Hf O Hf O O O Hf Hf Hf O O Hf O Hf O O O O O Sn O O Tm O Tm Sn O O O O O O O O Sn O Sn Sn O O O Sn", "tags": "01010100010011000111100111110000001010000111001100110011100000001111001121211112211112222111111121111222212212222111221122211112121121122122112111111111111111111111111", "positions_angstrom": [[1.491, 1.993, 9.116], [2.102, 4.2, 10.481], [9.067, 2.102, 5.61], [3.182, 8.686, 16.561], [9.126, 8.83, 7.768], [2.645, 3.367, 12.948], [10.117, 4.784, 8.492], [3.852, 3.66, 6.779], [1.049, 8.034, 7.835], [1.854, 7.793, 16.897], [8.272, 7.332, 5.768], [5.706, 0.946, 8.337], [7.35, 2.187, 10.0], [0.283, 10.14, 9.302], [5.2, 6.271, 7.394], [8.322, 10.027, 5.573], [3.523, 3.583, 8.339], [0.709, 0.936, 10.206], [1.928, 4.487, 12.065], [0.366, 4.54, 12.481], [0.81, 7.846, 12.288], [2.605, 4.09, 5.867], [10.39, 8.672, 8.77], [1.452, 0.453, 11.531], [9.078, 6.372, 11.987], [8.415, 2.177, 11.234], [7.669, 9.969, 11.791], [9.543, 4.834, 11.623], [1.323, 4.971, 6.241], [8.034, 4.657, 5.964], [4.728, 7.453, 6.388], [4.507, 6.543, 8.841], [7.152, 0.854, 9.088], [3.943, 8.838, 6.684], [2.495, 7.497, 10.27], [4.949, 4.838, 6.689], [9.934, 4.784, 10.059], [9.481, 3.463, 7.788], [6.614, 1.457, 5.891], [8.233, 0.871, 7.869], [0.058, 4.29, 5.502], [7.342, 10.114, 10.156], [6.6, 9.058, 12.62], [3.858, 7.883, 9.49], [1.112, 4.947, 7.87], [1.286, 8.006, 6.222], [9.857, 1.779, 10.63], [3.705, 2.233, 10.784], [4.82, 10.1, 6.257], [6.773, 6.34, 7.655], [8.443, 3.676, 11.891], [10.03, 7.687, 9.982], [9.26, 3.594, 6.171], [5.319, 1.043, 6.747], [2.744, 2.954, 9.645], [3.305, 8.436, 12.622], [3.836, 2.341, 12.451], [9.29, 6.03, 7.852], [9.034, 8.709, 6.143], [0.013, 8.662, 5.494], [8.076, 6.075, 6.771], [2.578, 8.879, 5.834], [1.52, 6.485, 5.744], [8.101, 0.973, 6.246], [9.05, 9.103, 11.958], [2.358, 7.422, 11.894], [9.861, 7.774, 11.582], [2.609, 5.908, 12.392], [3.565, 8.89, 8.263], [4.25, 2.17, 6.351], [4.98, 8.435, 10.48], [7.923, 1.005, 12.28], [6.906, 5.441, 23.8], [2.515, 0.859, 20.567], [4.193, 5.678, 23.9], [4.6, 9.034, 20.241], [4.522, 7.838, 17.046], [2.715, 3.711, 20.644], [9.575, 4.005, 16.438], [4.31, 1.775, 23.939], [8.217, 0.326, 23.942], [5.287, 0.432, 20.582], [9.853, 3.625, 19.681], [9.356, 8.859, 20.09], [0.243, 10.391, 20.476], [6.975, 7.368, 23.113], [1.411, 3.634, 22.33], [5.272, 7.391, 24.332], [10.491, 3.558, 23.919], [2.904, 5.818, 18.451], [5.397, 2.123, 18.292], [4.077, 2.017, 20.028], [0.208, 8.928, 18.368], [1.69, 0.166, 18.824], [8.234, 1.457, 21.61], [2.916, 10.25, 17.061], [9.568, 9.148, 23.735], [2.477, 6.561, 20.86], [3.948, 5.35, 20.151], [7.961, 2.109, 18.457], [9.469, 1.615, 19.928], [8.034, 8.126, 24.506], [8.32, 6.251, 21.968], [9.184, 5.178, 23.493], [5.701, 2.024, 22.506], [7.205, 0.19, 17.76], [2.724, 2.184, 22.857], [4.904, 5.465, 22.085], [0.081, 7.301, 20.595], [2.339, 5.09, 23.336], [2.988, 0.067, 24.099], [8.493, 9.081, 22.024], [6.395, 3.946, 22.351], [6.865, 7.019, 16.253], [3.304, 9.332, 21.846], [0.318, 1.609, 18.332], [10.267, 6.838, 23.979], [4.183, 9.004, 23.569], [6.324, 7.168, 18.208], [1.516, 7.208, 18.975], [4.641, 3.725, 24.414], [5.501, 0.085, 24.059], [8.028, 3.365, 23.398], [6.093, 9.172, 18.677], [8.125, 7.394, 19.369], [9.182, 5.59, 20.083], [5.26, 3.636, 20.412], [9.395, 1.87, 23.276], [0.172, 5.706, 18.56], [0.216, 0.42, 23.886], [9.728, 6.932, 15.837], [0.34, 3.73, 17.812], [6.837, 0.185, 22.433], [4.252, 1.475, 16.696], [4.577, 3.263, 15.788], [2.887, 7.418, 23.795], [1.697, 0.288, 22.366], [5.746, 0.322, 16.355], [1.303, 6.895, 22.588], [5.808, 8.839, 22.166], [0.274, 2.003, 21.761], [0.02, 5.113, 21.876], [0.845, 8.864, 22.702], [5.146, 7.084, 19.939], [6.72, 3.648, 18.838], [8.305, 10.42, 19.493], [5.722, 6.328, 13.194], [2.18, 10.057, 13.379], [7.805, 5.264, 18.19], [5.293, 7.767, 14.811], [5.486, 4.485, 14.172], [7.558, 4.274, 20.662], [8.538, 9.751, 16.742], [2.041, 3.826, 16.833], [3.022, 1.745, 18.356], [5.246, 5.052, 18.2], [3.69, 1.047, 13.378], [2.818, 8.897, 19.294], [7.254, 4.433, 14.975], [10.268, 8.76, 16.281], [5.228, 3.179, 12.753], [3.675, 4.884, 16.806], [8.365, 5.559, 16.144], [3.542, 8.922, 15.011], [4.28, 5.816, 15.178], [0.712, 9.764, 14.942], [6.304, 7.306, 11.493]]}, "structure_after_r2SCAN": {"cell_angstrom": [10.5, 10.5, 30.0], "elements": "O O O Si O O Si Si O O O O O O Si O O Si Si O O O Si O O Si Si Si Si O O O Si Si O O O O O O O O O Si O Si O O O O O O Si Si Si O Si O Si O Si O O Si O Si Si O O O O O O O Hf Hf O O O Hf O O O Hf O Hf Hf O O O O Hf O Hf O O Hf O Hf O Hf O O Hf O Hf O O O O O O Hf O O O O Hf Hf Hf O O O O O Hf O Hf O O O Hf Hf Hf O O Hf O Hf O O O O O Sn O O Tm O Tm Sn O O O O O O O O Sn O Sn Sn O O O Sn", "tags": "01010100010011000111100111110000001010000111001100110011100000001111001121211112211112222111111121111222212212222111221122211112121121122122112111111111111111111111111", "positions_angstrom": [[1.491, 1.993, 9.116], [2.076, 4.236, 10.473], [9.067, 2.102, 5.61], [3.544, 9.127, 16.347], [9.126, 8.83, 7.768], [2.691, 3.444, 12.93], [10.117, 4.784, 8.492], [3.852, 3.66, 6.779], [1.049, 8.034, 7.835], [2.23, 8.235, 16.704], [8.272, 7.332, 5.768], [5.706, 0.946, 8.337], [7.407, 2.192, 9.985], [0.314, 10.121, 9.344], [5.2, 6.271, 7.394], [8.322, 10.027, 5.573], [3.523, 3.583, 8.339], [0.764, 0.934, 10.205], [1.919, 4.53, 12.055], [0.371, 4.566, 12.488], [0.738, 7.931, 12.258], [2.605, 4.09, 5.867], [10.39, 8.672, 8.77], [1.61, 0.511, 11.492], [9.058, 6.363, 11.998], [8.479, 2.211, 11.209], [7.648, 10.086, 11.804], [9.546, 4.859, 11.623], [1.323, 4.971, 6.241], [8.034, 4.657, 5.964], [4.728, 7.453, 6.388], [4.507, 6.543, 8.841], [7.152, 0.854, 9.088], [3.943, 8.838, 6.684], [2.479, 7.508, 10.241], [4.949, 4.838, 6.689], [9.946, 4.798, 10.063], [9.481, 3.463, 7.788], [6.614, 1.457, 5.891], [8.233, 0.871, 7.869], [0.058, 4.29, 5.502], [7.309, 10.14, 10.193], [6.415, 9.524, 12.752], [3.812, 7.857, 9.411], [1.112, 4.947, 7.87], [1.286, 8.006, 6.222], [9.925, 1.767, 10.668], [3.834, 2.421, 10.748], [4.82, 10.1, 6.257], [6.773, 6.34, 7.655], [8.469, 3.686, 11.887], [9.982, 7.728, 10.002], [9.26, 3.594, 6.171], [5.319, 1.043, 6.747], [2.739, 2.994, 9.635], [3.314, 8.473, 12.463], [4.06, 2.684, 12.38], [9.29, 6.03, 7.852], [9.034, 8.709, 6.143], [0.013, 8.662, 5.494], [8.076, 6.075, 6.771], [2.578, 8.879, 5.834], [1.52, 6.485, 5.744], [8.101, 0.973, 6.246], [8.86, 9.038, 12.038], [2.214, 7.458, 11.838], [9.749, 7.777, 11.591], [2.573, 5.99, 12.374], [3.565, 8.89, 8.263], [4.25, 2.17, 6.351], [4.991, 8.61, 10.212], [7.998, 1.082, 12.295], [7.344, 5.949, 23.622], [2.941, 1.367, 20.374], [4.631, 6.186, 23.722], [5.009, 9.525, 20.079], [4.903, 8.379, 16.937], [3.152, 4.199, 20.445], [10.018, 4.464, 16.211], [4.748, 2.284, 23.762], [8.655, 0.835, 23.764], [5.718, 0.92, 20.395], [10.323, 4.108, 19.512], [9.805, 9.362, 19.956], [0.685, 10.89, 20.286], [7.413, 7.877, 22.936], [1.849, 4.142, 22.153], [5.71, 7.899, 24.155], [10.929, 4.066, 23.742], [3.359, 6.337, 18.299], [5.894, 2.512, 18.075], [4.517, 2.482, 19.842], [0.613, 9.404, 18.2], [2.119, 0.655, 18.64], [8.671, 1.962, 21.426], [3.265, 10.708, 16.778], [10.006, 9.657, 23.557], [2.917, 7.06, 20.685], [4.38, 5.825, 20.007], [8.426, 2.601, 18.276], [9.918, 2.105, 19.762], [8.472, 8.635, 24.329], [8.758, 6.759, 21.791], [9.622, 5.686, 23.316], [6.139, 2.533, 22.329], [7.603, 0.688, 17.628], [3.162, 2.693, 22.68], [5.342, 5.973, 21.907], [0.532, 7.792, 20.421], [2.777, 5.599, 23.159], [3.426, 0.575, 23.921], [8.931, 9.59, 21.847], [6.833, 4.455, 22.174], [7.373, 7.479, 16.282], [3.729, 9.848, 21.669], [0.756, 2.094, 18.143], [10.705, 7.346, 23.802], [4.621, 9.513, 23.392], [6.832, 7.639, 18.212], [1.945, 7.689, 18.813], [5.079, 4.234, 24.236], [5.939, 0.594, 23.882], [8.466, 3.873, 23.22], [6.551, 9.635, 18.552], [8.598, 7.862, 19.231], [9.655, 6.054, 19.935], [5.706, 4.094, 20.235], [9.833, 2.378, 23.099], [0.604, 6.187, 18.366], [0.654, 0.929, 23.709], [10.064, 7.405, 15.573], [0.75, 4.194, 17.628], [7.275, 0.693, 22.256], [4.682, 1.858, 16.495], [4.986, 3.698, 15.628], [3.325, 7.927, 23.618], [2.135, 0.797, 22.188], [6.129, 0.637, 16.172], [1.741, 7.404, 22.41], [6.246, 9.348, 21.989], [0.714, 2.508, 21.583], [0.458, 5.615, 21.69], [1.283, 9.373, 22.525], [5.576, 7.572, 19.827], [7.161, 4.094, 18.691], [8.752, 10.899, 19.308], [6.06, 6.813, 13.18], [2.494, 10.449, 13.392], [8.264, 5.691, 18.036], [5.904, 8.328, 15.054], [5.81, 4.903, 14.113], [8.004, 4.767, 20.486], [8.892, 10.213, 16.567], [2.478, 4.304, 16.707], [3.495, 2.171, 18.15], [5.679, 5.489, 18.079], [4.138, 1.338, 13.254], [3.241, 9.401, 19.094], [7.633, 4.958, 14.75], [10.588, 9.186, 16.187], [5.304, 3.757, 12.597], [4.106, 5.339, 16.727], [8.79, 5.984, 16.006], [3.96, 9.278, 14.78], [4.764, 6.319, 15.169], [1.001, 10.144, 14.794], [5.224, 8.088, 12.032]]}, "notes_on_the_results": {"known_limit": "Where our DFT code holds a lanthanide's 4f shell in the core, it uses pslibrary's PAW files with an added f projector. That projector was set by agreement with VASP, so a repeat in VASP isn't wholly independent. "}, "run_times": ["melt and quench of 2 cells with the learned potential PET-MAD, 64 runs (167 atoms): 2,134 to 5,450 s each on 4 vCPUs (AMD EPYC, Intel Xeon).", "r²SCAN relaxation in our DFT code, 127 runs (167 atoms): 148 to 1,973 s each on 16 vCPUs (AMD EPYC, Intel Xeon).", "HSE06 single point in our DFT code, 4 runs (167 atoms): 492 to 807 s each on 16 vCPUs (AMD EPYC)."]}